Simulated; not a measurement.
{"formula": "Ru5Rh7", "space_group": "Cmmm", "property": "relaxed structure and formation energy", "method": {"name": "r²SCAN", "program": "dft", "known_error": "On alloys and other crystals with few anions or none in our tests, it missed measured formation enthalpies by 0.05 eV per atom and volumes by 1.5% on average. Its competing phases and elements may have used any of our builds. Put on one zero, their energies agreed within 0.13 meV per atom in nine of ten, but about one magnetic run in fifty ended in another state."}, "notes": ["A learned potential took the relaxation's first steps, and DFT finished it. No distortion of lower symmetry was looked for, except any that an order of spins or orbitals brings, so the crystal may be unstable against one.", "The hull is built from a list of measured and predicted phases of these elements, in the same method. Most of those were relaxed by a learned potential and then loosely by DFT, which in a few left the potential's cell as it was.", "In our tests the cohesive energies of 22 transition metals missed by 0.4 eV per atom on average, and a compound carries its elements' errors in proportion.", "The states at the Fermi level are averaged over about 0.1 eV.", "A label such as Ru1 counts that element's sites, in the structure's order.", "The formation energy is relative to hcp Ru and fcc Rh.", "Our list of phases has no other structure of this formula, so none was compared."], "values": {"formation_energy_eV_per_atom": 0.03, "energy_above_hull_meV_per_atom": 37, "cohesive_energy_eV_per_atom": 5.77, "band_gap_eV": 0.0, "states_at_fermi_level_per_eV_per_atom": 0.91, "unenhanced_sommerfeld_coefficient_mJ_per_K2_per_mol_of_atoms": 2.13, "density_g_per_cm3": 12.45, "volume_Å3_per_atom": 13.63, "magnetic_order": "none", "dimensions_of_bonding": 3, "is_polar": false, "nearest_neighbours_Å": {"Ru–Rh": 2.62, "Rh–Rh": 2.64}, "neighbours": {"Ru1": "10 Rh (8 at 2.67 and 2 at 2.68 Å) and 2 Ru at 2.69 Å [cuboctahedron]", "Ru2": "6 Rh (4 at 2.65 and 2 at 2.68 Å) and 6 Ru at 2.68 Å [cuboctahedron]", "Ru3": "7 Rh (1 at 2.62, 4 at 2.67 and 2 at 2.68 Å) and 5 Ru (4 at 2.68 and 1 at 2.69 Å) [cuboctahedron]", "Rh1": "2 Ru at 2.68 Å and 10 Rh (8 at 2.69 and 2 at 2.74 Å) [cuboctahedron]", "Rh2": "7 Ru (1 at 2.62, 4 at 2.65 and 2 at 2.68 Å) and 5 Rh (4 at 2.72 and 1 at 2.74 Å) [cuboctahedron]", "Rh3": "7 Rh at 2.64 to 2.73 Å and 5 Ru (4 at 2.67 and 1 at 2.68 Å) [cuboctahedron]"}, "lowest_mixture_of_other_formulas": [{"formula": "RuRh", "space_group": "P-3m1", "share_of_atoms": 0.786, "formation_energy_eV_per_atom": -0.008, "structure_is_from": "Alexandria"}, {"formula": "RuRh8", "space_group": "I4/mmm", "share_of_atoms": 0.214, "formation_energy_eV_per_atom": -0.002, "structure_is_from": "Alexandria"}], "energy_above_that_mixture_meV_per_atom": 37}, "structure": {"cell": {"a": 5.363, "b": 16.109, "c": 3.786}, "sites": [["Ru", "2a", 0, 0, 0], ["Ru", "4f", 0.25, 0.25, 0.5], ["Ru", "4i", 0, 0.1669, 0], ["Rh", "2b", 0.5, 0, 0], ["Rh", "4i", 0, 0.3298, 0], ["Rh", "8q", 0.2457, 0.0835, 0.5]], "relaxed_in": "r²SCAN", "before_relaxation": {"source": "a calculated one from the Alexandria database", "space_group": "Cmmm", "cell": {"a": 5.417, "b": 16.258, "c": 3.83}, "sites": [["Ru", "2a", 0, 0, 0], ["Ru", "4f", 0.25, 0.25, 0.5], ["Ru", "4i", 0, 0.1669, 0], ["Rh", "2b", 0.5, 0, 0], ["Rh", "4i", 0, 0.3297, 0], ["Rh", "8q", 0.2453, 0.0835, 0.5]]}}, "notes_on_the_results": {"notes": ["No lower state came from starting with parallel or opposed spins."]}, "run_times": {"relaxation_and_ground_state": ["The learned potential PET-MAD, first guess at the structure, which DFT may not use (12 atoms): 12 s on 4 vCPUs (Intel Xeon).", "r²SCAN single point, 22 runs: from 7 s (12 atoms, 288 k-points, light settings) to 86 s (24 atoms, 120 k-points, spin-polarised, light settings) on 4 vCPUs, summing to 14 min.", "r²SCAN relaxation (12 atoms, 240 k-points, 6 steps): 21 s on 4 vCPUs (Intel Xeon 6975P-C).", "r²SCAN single point with band energies (12 atoms, 288 k-points, bands at 215 k-points): 30 s on 4 vCPUs (AMD EPYC 9R45).", "Together these used 59 vCPU-minutes."]}}